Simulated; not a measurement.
{"formula": "K3Nb2AsSe11", "space_group": "Cc", "property": "relaxed structure and ground state", "method": {"name": "BLYP", "program": "dft", "in_general": "The crystal is relaxed with density functional theory in a plane-wave PAW code, using BLYP, a GGA functional, with spin. DFT starts from a learned potential's guess (PET-MAD or PET-OMat) where that lies near the starting structure, and from the starting structure too where the guess goes far. A few collinear magnetic orders are tried wherever a moment survives, and the relaxation keeps the starting symmetry unless such an order lowers it. All this is at 0 K, for perfectly ordered crystals, without zero-point energy, spin–orbit coupling, a Hubbard U or long-range dispersion forces."}, "structure": {"cell": {"a": 15.815, "b": 14.005, "c": 10.488, "beta": 98.96}, "sites": [["K", "4a", 0, 0.0742, 0], ["K", "4a", 0.1281, 0.4074, 0.7559], ["K", "4a", 0.2467, 0.0641, 0.6392], ["Nb", "4a", 0.2032, 0.2273, 0.2728], ["Nb", "4a", 0.3974, 0.2924, 0.1009], ["As", "4a", 0.4645, 0.1425, 0.8403], ["Se", "4a", 0.0414, 0.1659, 0.6845], ["Se", "4a", 0.1041, 0.2937, 0.0682], ["Se", "4a", 0.1214, 0.3566, 0.4082], ["Se", "4a", 0.1364, 0.0833, 0.3287], ["Se", "4a", 0.2229, 0.1944, 0.0278], ["Se", "4a", 0.3135, 0.4501, 0.0236], ["Se", "4a", 0.3117, 0.402, 0.2429], ["Se", "4a", 0.3204, 0.2582, 0.4811], ["Se", "4a", 0.3701, 0.1706, 0.3078], ["Se", "4a", 0.4067, 0.3018, 0.8486], ["Se", "4a", 0.4177, 0.1009, 0.0495]], "relaxed_in": "BLYP", "starting_structure": "a measured one from the Crystallography Open Database", "before_relaxation": {"space_group": "Cc", "cell": {"a": 14.944, "b": 12.916, "c": 9.945, "beta": 100.48}, "sites": [["K", "4a", 0, 0.0692, 0], ["K", "4a", 0.1208, 0.4221, 0.7505], ["K", "4a", 0.2489, 0.078, 0.6702], ["Nb", "4a", 0.2021, 0.2239, 0.2709], ["Nb", "4a", 0.3884, 0.2899, 0.0876], ["As", "4a", 0.4673, 0.15, 0.8173], ["Se", "4a", 0.0402, 0.171, 0.6713], ["Se", "4a", 0.091, 0.3084, 0.0701], ["Se", "4a", 0.1225, 0.3463, 0.427], ["Se", "4a", 0.1291, 0.0753, 0.3299], ["Se", "4a", 0.2063, 0.2005, 0.0109], ["Se", "4a", 0.3021, 0.4624, 0.0239], ["Se", "4a", 0.3104, 0.4042, 0.2477], ["Se", "4a", 0.3349, 0.2446, 0.4818], ["Se", "4a", 0.3718, 0.1534, 0.2936], ["Se", "4a", 0.3966, 0.3143, 0.8261], ["Se", "4a", 0.4023, 0.0913, 0.0114]]}}, "values": {"volume_Å3_per_atom": 33.74, "density_g_per_cm3": 3.61, "formation_energy_eV_per_atom": -0.762, "band_gap_eV": 1.23, "least_direct_gap_eV": 1.26, "magnetic_order": "none"}, "measured": ["Measured at an unlisted temperature: a = 14.944 Å, b = 12.916 Å, c = 9.945 Å and β = 100.48° (Do and Kanatzidis, Journal of Alloys and Compounds 381, 41, 2004; COD 1536467). The relaxed volume is 21.6% larger. In the measured cell, the relaxed fractional coordinates put the farthest atom 0.40 Å from its measured place. One K atom's nearest As in the measured crystal lies at 3.45 Å, and in the relaxed one those two lie 3.91 Å apart. One Se atom's nearest Se in the measured crystal lies at 2.33 Å, and in the relaxed one those two lie 2.40 Å apart. Either the calculation or the measurement may be at fault, since published coordinates are often much less sure than the cell."], "notes_on_the_results": {"notes": ["Relaxed K₃Nb₂AsSe₁₁: space group Cc, 34 atoms in the primitive cell, 33.74 Å³ per atom, 3.61 g/cm³", "Neighbours: K1 has 9 Se at 3.47 to 3.88 Å [1 more Se at 4.30 Å]. K2 has 9 Se at 3.68 to 4.34 Å [3 more Se at 4.55 to 4.62 Å]. K3 has 7 Se at 3.46 to 4.08 Å and 1 As at 3.91 Å [3 more Se at 4.50 to 4.54 Å]. Nb1 and Nb2 have 7 Se at 2.38 to 3.07 Å [distorted NbSe₇ pentagonal bipyramid]. As has 3 Se (1 at 2.42, 1 at 2.47 and 1 at 2.49 Å) and 1 K at 3.91 Å. Se1 and Se4 have 1 Nb at 2.38 to 2.39 Å and 4 K at 3.46 to 3.88 Å. Se2, Se6 and Se8 have 1 Se at 2.40 to 2.43 Å, 1 Nb at 2.62 to 2.67 Å (Se–Se–Nb 63 to 64°) and 2 K at 3.47 to 3.78 Å. Se3 and Se11 have 1 As at 2.47 to 2.49 Å, 1 Nb at 2.75 to 2.76 Å (As–Se–Nb 90 to 113°) and 2 K at 3.68 to 3.78 Å. Se5 has 1 Se at 2.43 Å, 2 Nb at 2.68 and 3.07 Å and 3 K (1 at 3.81, 1 at 3.88 and 1 at 4.24 Å). Se7 has 1 Se at 2.40 Å, 2 Nb at 2.65 and 3.03 Å and 2 K at 3.71 and 3.96 Å. Se9 has 1 Se at 2.42 Å, 2 Nb at 2.73 and 2.85 Å and 4 K at 4.08 to 4.50 Å. Se10 has 1 As at 2.42 Å and 1 Nb at 2.68 Å (As–Se–Nb 94°). The shortest Nb–Nb distance is 3.90 Å.", "DFT ends in this structure from a learned potential's guess, which lay near the starting structure.", "Formation energy: −0.762 eV per atom, from bcc K (space group Im-3m), bcc Nb (space group Im-3m), grey As (space group R-3m) and trigonal Se (space group P3_121).", "Magnetism: no moments survive from a start with parallel spins.", "Band gap (BLYP): 1.23 eV, indirect, from Γ to the zone-boundary point k = (1, 0, −0.5). The least direct gap is 1.26 eV, at a point near k = (0.24, 0.54, −0.35). Here k is in the reciprocal axes of the conventional cell."]}, "run_times": {"this_calculation": ["The learned potential PET-MAD, first guess at the structure, which DFT may not use (34 atoms): 11 s on 4 vCPUs (AMD EPYC).", "BLYP single point, 2 runs (34 atoms): 23 s (12 k-points, spin-polarised) and 24 s (48 k-points) on 16 vCPUs (AMD EPYC).", "BLYP relaxation, 2 runs (34 atoms, 12 k-points): 14 s (2 steps) and 38 s (11 steps) on 16 vCPUs (AMD EPYC).", "BLYP single point with band energies, 4 runs (34 atoms, 12 k-points): from 23 s (bands at 15 k-points) to 40 s (bands at 30 k-points) on 16 vCPUs (AMD EPYC), summing to 2.2 min.", "Together these used 62 vCPU-minutes."]}}